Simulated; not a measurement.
{"formula": "VAl3", "space_group": "I4/mmm", "property": "relaxed structure and ground state", "method": {"name": "OFR2", "program": "VASP 6.6.1", "in_general": "The crystal is relaxed with density functional theory in VASP, a plane-wave PAW code, using OFR2, a meta-GGA functional that takes the density's Laplacian in place of the orbitals' kinetic energy, with spin. DFT starts from a learned potential's guess (PET-MAD or PET-OMat) where that lies near the starting structure, and from the starting structure too where the guess goes far. A few collinear magnetic orders are tried wherever a moment survives, and the relaxation keeps the starting symmetry unless such an order lowers it. All this is at 0 K, for perfectly ordered crystals, without zero-point energy, spin–orbit coupling, a Hubbard U or long-range dispersion forces. VASP gives the energies, forces and stresses, and our own optimiser moves the atoms and the cell, with the stress corrected for the finite cutoff. In our tests 14 of 17 magnets with up to four atoms gave a result, for 4 to 38 core-hours each, and most larger ones hadn't after three hours on 16 CPUs. Its stress missed its energy's slope by enough to move the volumes of elemental H, Mn and Fe by 4 to 5%, and its forces on Zr were noisy by up to 0.08 eV/Å. Two elements that it doesn't take here converged in it to energies that seem too low by over 0.1 eV per atom, and a compound could do the same.", "caveats": ["In our tests this functional took one or more elements, which it isn't run on, to energies that seem too low by over 0.1 eV per atom. A compound could do the same."]}, "structure": {"cell": {"a": 3.736, "c": 8.22}, "sites": [["V", "2a", 0, 0, 0], ["Al", "2b", 0, 0, 0.5], ["Al", "4d", 0, 0.5, 0.25]], "relaxed_in": "OFR2", "starting_structure": "a calculated one from the Materials Project", "before_relaxation": {"space_group": "I4/mmm", "cell": {"a": 3.741, "c": 8.238}, "sites": [["V", "2a", 0, 0, 0], ["Al", "2b", 0, 0, 0.5], ["Al", "4d", 0, 0.5, 0.25]]}}, "values": {"volume_Å3_per_atom": 14.34, "density_g_per_cm3": 3.82, "formation_energy_eV_per_atom": -0.307, "band_gap_eV": 0.0, "magnetic_order": "none"}, "notes_on_the_results": {"notes": ["Relaxed VAl₃: space group I4/mmm, 4 atoms in the primitive cell, 14.34 Å³ per atom, 3.82 g/cm³", "Neighbours: V has 12 Al (4 at 2.64 and 8 at 2.78 Å) [cuboctahedron]. Al1 has 4 V at 2.64 Å and 8 Al at 2.78 Å [cuboctahedron]. Al2 has 8 Al (4 at 2.64 and 4 at 2.78 Å) and 4 V at 2.78 Å [cuboctahedron]. The shortest V–V distance is 3.74 Å.", "Formation energy: −0.307 eV per atom, from bcc V (space group Im-3m) and fcc Al (space group Fm-3m).", "Magnetism: no moments. No lower state came from starting with parallel or opposed spins.", "Band gap (OFR2): none, as the valence and conduction bands overlap, by at least 0.12 eV. The density of states at the Fermi level, averaged over about 0.1 eV, is 0.18 per eV per atom."]}, "run_times": {"this_calculation": ["VASP, OFR2 single point, 11 runs (light settings): from 35 s (4 atoms, 400 k-points) to 5.2 min (8 atoms, 256 k-points, spin-polarised) on 4 vCPUs, summing to 21 min.", "The learned potential PET-OMat, finite-difference Hessian to precondition DFT's relaxation, 3 runs (4 atoms): 12 to 13 s each on 4 vCPUs (AMD EPYC), summing to 37 s.", "VASP, OFR2 relaxation, 2 runs (4 atoms, 3 steps): 99 s (144 k-points) and 2.4 min (400 k-points) on 4 vCPUs (AMD EPYC).", "VASP, OFR2 relaxation (4 atoms, 2,025 k-points, 3 steps): 1.8 min on 16 vCPUs (Intel Xeon).", "VASP, OFR2 single point with band energies (4 atoms, 864 k-points, bands at 811 k-points): 5.3 min on 4 vCPUs (AMD EPYC).", "Together these used 2.6 vCPU-hours."]}}